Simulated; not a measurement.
{"formula": "Mo3Rh2Ir3", "space_group": "Immm", "property": "Bader charges", "method": {"name": "r²SCAN, with Bader's analysis of the density", "program": "our DFT code", "known_error": "In our tests on over 100 crystals, our DFT code's and VASP's mean charges of an element differed by 0.01 e in the median, and by about 0.3 e at most, in perchlorates, where our DFT code's match a calculation with all the electrons."}, "notes": ["Sites are numbered by element in the order of the structure's list, and are given only where an element's atoms differ by 0.05 e or more.", "A Bader charge is not an oxidation state: in a salt it's usually smaller, and in an alloy it also counts how the atoms share the space.", "Our own script averages the atoms' charges, and gives any maximum of the density on a bond between two like atoms of a non-metal or metalloid to those atoms.", "Electrons between the atoms, as in an electride, count as an atom's unless the density has a maximum there.", "The values leave out spin–orbit coupling."], "structure": {"cell": {"a": 3.867, "b": 3.874, "c": 15.474}, "sites": [["Mo", "2a", 0, 0, 0], ["Mo", "4j", 0.5, 0, 0.3728], ["Rh", "4i", 0, 0, 0.2514], ["Ir", "2c", 0.5, 0.5, 0], ["Ir", "4j", 0.5, 0, 0.124]], "relaxed_in": "r²SCAN", "starting_structure": "a calculated one from the Alexandria database"}, "values": {"mean_charges_e": {"Mo": 0.94, "Rh": -0.3, "Ir": -0.73}, "charges_of_unlike_sites_e": {"Mo1": 0.86, "Mo2": 0.97, "Ir1": -0.79, "Ir2": -0.71}, "mean_basin_volumes_Å3": {"Mo": 12.5, "Rh": 14.4, "Ir": 16.5}}, "ground_state": {"method": "r²SCAN", "program": "our DFT code", "energy_above_hull_meV_per_atom": 63, "magnetic_order": "none"}, "run_times": {"this_property": ["Our DFT code, r²SCAN single point with Bader charges (8 atoms, 800 k-points): 37 s on 4 vCPUs (Intel Xeon)."]}}